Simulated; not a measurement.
{"series": "The ions of Mo(CO)(NO)X, in the gas", "what_changes": "the ligand X", "about": "These values are gathered from the members' own records, and the series may have further members that aren't given here. A pair of members is compared in the methods that have both. The methods disagree on it if two put it in opposite orders, each by more than any stated margin, and it's otherwise too close to tell if one is within that margin. Signs are counted likewise. A percentage is null where the mean size is within the margin. Agreement between methods doesn't show that they're right.", "quantities": [{"quantity": "the vertical ionisation energy, in eV", "methods_and_checks": ["Single points in PySCF, in a triple-zeta basis with diffuse functions (quadruple zeta for CCSD(T)), on ωB97X-D3(BJ) structures, with a shared spin–orbit shift and, unless the value is vertical, zero-point energy. A member may never have been made. The check that follows covers only the members that are marked as within it. On 24 measured vertical ionisation energies of transition metals' compounds (d⁰ and d¹⁰ halides and oxides, metallocenes and two carbonyls), ωB97M-V is off by a mean of 0.22 eV (2.3%), which passes the limit of 5% that was set beforehand, as do its trends."], "members": [{"member": "MoCp(CO)(NO) (X = Cp)", "note": "The double hybrid lies 0.89 eV outside the other functionals' range for this value. Either side may be wrong, as where one determinant describes a species badly. In the reference determinant of B2GP-PLYP-D3(BJ), MoCp(CO)(NO)⁺ at the neutral's structure is a mixture of spins (⟨S²⟩ is 1.54, against 0.75 for a pure doublet), which makes B2GP-PLYP-D3(BJ) less sure.", "ωB97M-V": 7.19, "PBE0-D3(BJ)": 7.19, "r²SCAN-D4": 7.18, "B2GP-PLYP-D3(BJ)": 8.08}, {"member": "Mo(MeCp)(CO)(NO) (X = MeCp, methylcyclopentadienyl)", "note": "The double hybrid lies 0.90 eV outside the other functionals' range for this value. Either side may be wrong, as where one determinant describes a species badly. In the reference determinant of B2GP-PLYP-D3(BJ), Mo(MeCp)(CO)(NO)⁺ at the neutral's structure is a mixture of spins (⟨S²⟩ is 1.54, against 0.75 for a pure doublet), which makes B2GP-PLYP-D3(BJ) less sure.", "ωB97M-V": 7.08, "PBE0-D3(BJ)": 7.07, "r²SCAN-D4": 7.06, "B2GP-PLYP-D3(BJ)": 7.98}, {"member": "Mo(EtCp)(CO)(NO) (X = EtCp, ethylcyclopentadienyl)", "note": "The double hybrid lies 0.90 eV outside the other functionals' range for this value. Either side may be wrong, as where one determinant describes a species badly. In the reference determinant of B2GP-PLYP-D3(BJ), Mo(EtCp)(CO)(NO)⁺ at the neutral's structure is a mixture of spins (⟨S²⟩ is 1.54, against 0.75 for a pure doublet), which makes B2GP-PLYP-D3(BJ) less sure.", "ωB97M-V": 7.07, "PBE0-D3(BJ)": 7.05, "r²SCAN-D4": 7.04, "B2GP-PLYP-D3(BJ)": 7.97}], "agreement": {"margin": 0.05, "all methods": {"on_each_member's_sign": {"agree": 3, "disagree": 0}, "on_each_pair's_order": {"agree": 2, "disagree": 0, "too_close_to_tell": 1}}, "PBE0-D3(BJ) against ωB97M-V": {"on_each_member's_sign": {"agree": 3, "disagree": 0}, "on_each_pair's_order": {"agree": 2, "disagree": 0, "too_close_to_tell": 1}, "mean_difference": -0.01, "mean_absolute_difference_as_percent_of_the_mean_size": 0.1, "mean_absolute_difference_in_changes_between_members_as_percent_of_their_mean_size": 16.7}, "r²SCAN-D4 against ωB97M-V": {"on_each_member's_sign": {"agree": 3, "disagree": 0}, "on_each_pair's_order": {"agree": 2, "disagree": 0, "too_close_to_tell": 1}, "mean_difference": -0.02, "mean_absolute_difference_as_percent_of_the_mean_size": 0.3, "mean_absolute_difference_in_changes_between_members_as_percent_of_their_mean_size": 16.7}, "B2GP-PLYP-D3(BJ) against ωB97M-V": {"on_each_member's_sign": {"agree": 3, "disagree": 0}, "on_each_pair's_order": {"agree": 2, "disagree": 0, "too_close_to_tell": 1}, "mean_difference": 0.897, "mean_absolute_difference_as_percent_of_the_mean_size": 12.6, "mean_absolute_difference_in_changes_between_members_as_percent_of_their_mean_size": 8.3}}}, {"quantity": "the adiabatic ionisation energy, in eV", "methods_and_checks": ["Single points in PySCF, in a triple-zeta basis with diffuse functions (quadruple zeta for CCSD(T)), on ωB97X-D3(BJ) structures, with a shared spin–orbit shift and, unless the value is vertical, zero-point energy. A member may never have been made. Each ion has the lowest form that any start reached. Other isomers weren't searched for, and may lie lower. The check that follows covers only the members that are marked as within it. On 23 measured adiabatic ionisation energies of transition metals' compounds (small oxides, carbonyls, Cp compounds and three monofluorides), ωB97M-V is off by a mean of 0.22 eV (2.9%), which passes the limit of 5% that was set beforehand, as do its trends."], "members": [{"member": "MoCp(CO)(NO) (X = Cp)", "note": "The double hybrid lies 0.87 eV outside the other functionals' range for this value. Either side may be wrong, as where one determinant describes a species badly. In the reference determinant of B2GP-PLYP-D3(BJ), MoCp(CO)(NO)⁺ is a mixture of spins (⟨S²⟩ is 1.54, against 0.75 for a pure doublet), which makes B2GP-PLYP-D3(BJ) less sure.", "ωB97M-V": 6.91, "PBE0-D3(BJ)": 6.99, "r²SCAN-D4": 7.03, "B2GP-PLYP-D3(BJ)": 7.91}, {"member": "Mo(MeCp)(CO)(NO) (X = MeCp, methylcyclopentadienyl)", "note": "The double hybrid lies 0.87 eV outside the other functionals' range for this value. Either side may be wrong, as where one determinant describes a species badly. In the reference determinant of B2GP-PLYP-D3(BJ), Mo(MeCp)(CO)(NO)⁺ is a mixture of spins (⟨S²⟩ is 1.54, against 0.75 for a pure doublet), which makes B2GP-PLYP-D3(BJ) less sure. Its own record has more doubts.", "ωB97M-V": 6.92, "PBE0-D3(BJ)": 6.95, "r²SCAN-D4": 7.0, "B2GP-PLYP-D3(BJ)": 7.87}, {"member": "Mo(EtCp)(CO)(NO) (X = EtCp, ethylcyclopentadienyl)", "note": "The double hybrid lies 0.85 eV outside the other functionals' range for this value. Either side may be wrong, as where one determinant describes a species badly. In the reference determinant of B2GP-PLYP-D3(BJ), Mo(EtCp)(CO)(NO)⁺ is a mixture of spins (⟨S²⟩ is 1.45, against 0.75 for a pure doublet), which makes B2GP-PLYP-D3(BJ) less sure.", "ωB97M-V": 6.64, "PBE0-D3(BJ)": 6.72, "r²SCAN-D4": 6.77, "B2GP-PLYP-D3(BJ)": 7.62}], "agreement": {"margin": 0.05, "all methods": {"on_each_member's_sign": {"agree": 3, "disagree": 0}, "on_each_pair's_order": {"agree": 2, "disagree": 0, "too_close_to_tell": 1}}, "PBE0-D3(BJ) against ωB97M-V": {"on_each_member's_sign": {"agree": 3, "disagree": 0}, "on_each_pair's_order": {"agree": 2, "disagree": 0, "too_close_to_tell": 1}, "mean_difference": 0.0633, "mean_absolute_difference_as_percent_of_the_mean_size": 0.9, "mean_absolute_difference_in_changes_between_members_as_percent_of_their_mean_size": 17.9}, "r²SCAN-D4 against ωB97M-V": {"on_each_member's_sign": {"agree": 3, "disagree": 0}, "on_each_pair's_order": {"agree": 2, "disagree": 0, "too_close_to_tell": 1}, "mean_difference": 0.11, "mean_absolute_difference_as_percent_of_the_mean_size": 1.6, "mean_absolute_difference_in_changes_between_members_as_percent_of_their_mean_size": 17.9}, "B2GP-PLYP-D3(BJ) against ωB97M-V": {"on_each_member's_sign": {"agree": 3, "disagree": 0}, "on_each_pair's_order": {"agree": 2, "disagree": 0, "too_close_to_tell": 1}, "mean_difference": 0.977, "mean_absolute_difference_as_percent_of_the_mean_size": 14.3, "mean_absolute_difference_in_changes_between_members_as_percent_of_their_mean_size": 17.9}}}, {"quantity": "the adiabatic electron affinity, in eV", "methods_and_checks": ["Single points in PySCF, in a triple-zeta basis with diffuse functions (quadruple zeta for CCSD(T)), on ωB97X-D3(BJ) structures, with a shared spin–orbit shift and, unless the value is vertical, zero-point energy. A member may never have been made. Each ion has the lowest form that any start reached. Other isomers weren't searched for, and may lie lower. The check that follows covers only the members that are marked as within it. On 36 measured adiabatic electron affinities of transition metals' compounds (mostly oxides and carbonyls, with only two halides), ωB97M-V is off by a mean of 0.20 eV (9.8%), which passes the limit of 12% that was set beforehand, as do its trends."], "members": [{"member": "MoCp(CO)(NO) (X = Cp)", "note": "In the reference determinant of B2GP-PLYP-D3(BJ), MoCp(CO)(NO)⁻ is a mixture of spins (⟨S²⟩ is 1.13, against 0.75 for a pure doublet), which makes B2GP-PLYP-D3(BJ) less sure.", "ωB97M-V": 1.53, "PBE0-D3(BJ)": 1.56, "r²SCAN-D4": 1.56, "B2GP-PLYP-D3(BJ)": 1.04}, {"member": "Mo(MeCp)(CO)(NO) (X = MeCp, methylcyclopentadienyl)", "note": "In the reference determinant of B2GP-PLYP-D3(BJ), Mo(MeCp)(CO)(NO)⁻ is a mixture of spins (⟨S²⟩ is 1.12, against 0.75 for a pure doublet), which makes B2GP-PLYP-D3(BJ) less sure. ", "ωB97M-V": 1.45, "PBE0-D3(BJ)": 1.49, "r²SCAN-D4": 1.49, "B2GP-PLYP-D3(BJ)": 0.96}, {"member": "Mo(EtCp)(CO)(NO) (X = EtCp, ethylcyclopentadienyl)", "note": "In the reference determinant of B2GP-PLYP-D3(BJ), Mo(EtCp)(CO)(NO)⁻ is a mixture of spins (⟨S²⟩ is 1.13, against 0.75 for a pure doublet), which makes B2GP-PLYP-D3(BJ) less sure. ", "ωB97M-V": 1.45, "PBE0-D3(BJ)": 1.49, "r²SCAN-D4": 1.5, "B2GP-PLYP-D3(BJ)": 0.95}], "agreement": {"margin": 0.05, "all methods": {"on_each_member's_sign": {"agree": 3, "disagree": 0}, "on_each_pair's_order": {"agree": 2, "disagree": 0, "too_close_to_tell": 1}}, "PBE0-D3(BJ) against ωB97M-V": {"on_each_member's_sign": {"agree": 3, "disagree": 0}, "on_each_pair's_order": {"agree": 2, "disagree": 0, "too_close_to_tell": 1}, "mean_difference": 0.0367, "mean_absolute_difference_as_percent_of_the_mean_size": 2.5, "mean_absolute_difference_in_changes_between_members_as_percent_of_their_mean_size": 12.5}, "r²SCAN-D4 against ωB97M-V": {"on_each_member's_sign": {"agree": 3, "disagree": 0}, "on_each_pair's_order": {"agree": 2, "disagree": 0, "too_close_to_tell": 1}, "mean_difference": 0.04, "mean_absolute_difference_as_percent_of_the_mean_size": 2.7, "mean_absolute_difference_in_changes_between_members_as_percent_of_their_mean_size": 25.0}, "B2GP-PLYP-D3(BJ) against ωB97M-V": {"on_each_member's_sign": {"agree": 3, "disagree": 0}, "on_each_pair's_order": {"agree": 2, "disagree": 0, "too_close_to_tell": 1}, "mean_difference": -0.493, "mean_absolute_difference_as_percent_of_the_mean_size": 33.4, "mean_absolute_difference_in_changes_between_members_as_percent_of_their_mean_size": 12.5}}}, {"quantity": "the peak of the total cross section for ionisation by electrons, in Å²", "methods_and_checks": ["The binary-encounter-Bethe (BEB) model, on PySCF's Hartree–Fock orbitals with its threshold moved to DFT's ionisation energy, or on G₀W₀'s levels from ωB97X-D3(BJ). Both have core potentials beyond Ne. On 1 measured peak cross section of a transition metal's compound, BEB on Hartree–Fock's levels is off by 0.30 Å² (2.0%), but that is too few to judge."], "members": [{"member": "MoCp(CO)(NO) (X = Cp)", "BEB on Hartree–Fock's levels": 21.2, "BEB on G₀W₀'s levels": 24.5}, {"member": "Mo(MeCp)(CO)(NO) (X = MeCp, methylcyclopentadienyl)", "BEB on Hartree–Fock's levels": 23.8, "BEB on G₀W₀'s levels": 27.5}, {"member": "Mo(EtCp)(CO)(NO) (X = EtCp, ethylcyclopentadienyl)", "BEB on Hartree–Fock's levels": 26.2, "BEB on G₀W₀'s levels": 30.4}], "agreement": {"BEB on G₀W₀'s levels against BEB on Hartree–Fock's levels": {"on_each_member's_sign": {"agree": 3, "disagree": 0}, "on_each_pair's_order": {"agree": 3, "disagree": 0}, "mean_difference": 3.73, "mean_absolute_difference_as_percent_of_the_mean_size": 15.7, "mean_absolute_difference_in_changes_between_members_as_percent_of_their_mean_size": 18.0}}}, {"quantity": "the mean static electronic polarisability, in Å³", "methods_and_checks": ["ωB97M-V without its VV10 term, in PySCF, with all electrons in x2c-TZVPPall and diffuse functions. The polarisability is the electronic part alone, from the dipole in small static fields. The check that follows covers only the members that are marked as within it. On 16 measured polarisabilities (of hydrides, halides, three metallocenes and OsO4), ωB97M-V is off by a mean of 0.31 Å³ (3.6%), which passes the limit of 6% that was set beforehand, as do its trends."], "members": [{"member": "MoCp(CO)(NO) (X = Cp)", "ωB97M-V": 18.5}, {"member": "Mo(MeCp)(CO)(NO) (X = MeCp, methylcyclopentadienyl)", "ωB97M-V": 20.2}, {"member": "Mo(EtCp)(CO)(NO) (X = EtCp, ethylcyclopentadienyl)", "ωB97M-V": 21.7}]}]}